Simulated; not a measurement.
{"material": "amorphous SiO₂/largely crystalline HfO₂ with an oxide layer of Eu", "family": "dipole layers between amorphous silica and largely crystalline hafnia", "design": {"dopant": "Eu", "codopant": null, "share": 50}, "added_cations_1e14_per_cm2": {"Eu": 7.26}, "method": "Learned potentials made this structure. NEP89 quenched the two films, and PET-MAD relaxed them, and then, with every mass set to 25 u, melted the middle of the stack at 5000 K, held it at 3200 K for 4.5 ps, cooled it to 1400 K in 9 ps and then to 100 K, and relaxed it. r²SCAN in VASP at 420 eV (PAW, Γ point, dipole correction) then relaxed it for up to 12 steps, towards 0.12 eV/Å. Atoms tagged 0 stayed where the potentials put them, and those tagged 2 moved as one body. A threshold shift is the vacuum step of a blank, which is the same stack with a layer of HfO₂, less this stack's. The learned potential is poor for open 4f shells, so it melted Y in place of Eu, and only the DFT relaxation tells the two apart. There Eu is trivalent, with its 4f electrons held in the core, so their levels are left out of the gap. Our DFT code has no PAW file of Eu, Gd or Yb with 4f in the core, so VASP calculated these cells. The undoped ones are our DFT code's.", "check_against_measurements": "This method missed its check: for six elements, differences between mean shifts were 0.32 V off, where 0.25 was allowed and predicting no change gives 0.44. That supports a large change's direction, and not its size. The other quantities are unchecked. No measured shift was compared for Eu.", "limits": "There is no silicon channel, gate metal or fixed charge, and the layer was put at the interface by hand. The potentials have no explicit long-range electrostatics. PET-MAD's energies favour large dipoles more than r²SCAN's do, so it probably exaggerates differences between layers. The slab's free faces can set its gap. The melt's height is fixed by an assumed volume for each oxide, which the added thickness mostly repeats.", "note": "This is one small glass. Its step scatters from glass to glass by 0.6 to 1.2 V, depending on the layer, so only the mean of many is a prediction. A state's shares are of its weight inside VASP's PAW spheres, and another division would give other shares.", "zero_of_the_shifts": "The blank only adds HfO₂ to HfO₂, which should shift nothing, yet its vacuum step lies 0.26 ± 0.05 V from that of the stack with no layer, for an unknown cause. So the zero of these shifts is unsure by about that much, and those from the blank were mostly more negative than the measured ones.", "threshold_shift_of_all_cells_V": {"mean": -0.406, "standard_error": 0.071, "cells": 128, "mean_from_the_stack_with_no_layer": -0.141}, "r2SCAN": {"vacuum_step_hafnia_less_silica_eV": -1.224, "slab_gap_eV": 4.579, "highest_filled_state_shares": {"O": 0.91, "Si": 0.0, "Hf": 0.05, "Eu": 0.04}, "lowest_empty_state_shares": {"O": 0.15, "Si": 0.0, "Hf": 0.85, "Eu": 0.0}, "threshold_shift_V": -0.403, "largest_force_left_eV_per_angstrom": 0.138, "dopants": {"Eu": {"effective_coordination_number": 5.08, "oxygen_bond_angstrom": 2.298, "share_of_its_oxygens_on_Si": 0.68, "share_of_its_oxygens_on_Hf": 0.36}}, "Si_O_Si_bridges": 38, "oxygens_on_one_Si": 20, "O_O_bonds": 0}, "structure_from_the_learned_potentials": {"cell_angstrom": [10.5, 10.5, 30.0], "elements": "O O O Si O Si Si Si O O O O O O Si O Si Si O O O O O O Si O Si O O Si Si Si O Si O O O Si Si O O O O O O O O Si O O O Si O Si O O O O O O Si O Si O Si O Si O Si O Si O O O O O O O Hf O O O O O O Hf Hf Hf O Hf O Hf O O Hf O O O O O O O O O O Hf O O Hf O O O O Hf O Hf Hf O O O O Hf O Hf O O Hf O O O Hf Hf O O Hf Hf Hf Hf O Hf Hf O O Hf O O O Eu O O O Eu O Eu Eu O Eu Eu O O O Eu O Eu", "tags": "10100011111111100111100011000101010111110011101110101110000000100111000011211211212212221111122212121121122211221111222221211221111121222221222111111111111111111111", "positions_angstrom": [[7.268, 10.235, 11.996], [4.009, 0.845, 6.073], [8.579, 0.049, 15.092], [4.506, 9.771, 6.188], [3.148, 3.468, 6.54], [2.521, 4.906, 7.137], [3.565, 4.879, 10.076], [8.364, 3.062, 9.376], [9.692, 2.059, 13.599], [1.59, 4.974, 14.201], [9.742, 10.143, 12.632], [1.943, 7.332, 12.648], [2.203, 5.48, 10.772], [5.837, 0.804, 20.85], [6.291, 3.287, 14.367], [4.399, 2.02, 8.433], [7.486, 9.611, 6.379], [5.288, 2.588, 9.664], [2.997, 2.063, 18.369], [5.85, 1.59, 10.766], [8.382, 7.989, 12.961], [7.993, 0.663, 6.238], [10.472, 0.589, 6.622], [8.596, 8.468, 5.965], [5.801, 0.137, 11.436], [5.492, 7.726, 12.052], [9.773, 7.464, 6.521], [3.448, 8.718, 5.477], [9.188, 4.302, 8.65], [1.608, 2.232, 17.51], [3.411, 1.947, 7.136], [8.554, 9.255, 11.959], [0.634, 7.739, 5.631], [9.805, 0.445, 14.057], [2.069, 1.305, 7.794], [4.597, 10.49, 12.448], [3.392, 7.869, 10.576], [4.924, 9.156, 16.124], [1.989, 6.537, 14.124], [8.77, 2.928, 10.977], [2.666, 6.396, 6.429], [0.243, 10.16, 9.018], [8.965, 8.833, 10.428], [4.067, 3.398, 10.404], [4.793, 2.74, 14.43], [9.349, 5.873, 6.448], [5.608, 9.686, 10.138], [2.041, 7.082, 11.037], [0.81, 7.792, 10.334], [8.902, 1.745, 8.516], [6.727, 3.286, 9.195], [9.834, 4.478, 7.162], [4.816, 5.677, 10.704], [8.667, 3.103, 12.611], [0.588, 10.328, 14.806], [1.863, 9.152, 7.317], [10.144, 7.732, 8.098], [6.03, 9.548, 5.606], [9.42, 3.087, 6.356], [0.948, 4.583, 7.311], [9.185, 1.55, 6.916], [3.348, 5.159, 8.494], [4.939, 7.278, 10.607], [7.209, 9.273, 7.942], [2.166, 7.961, 6.202], [6.107, 4.923, 14.533], [10.259, 8.651, 9.452], [9.162, 4.473, 13.265], [1.078, 0.036, 7.678], [4.611, 9.432, 7.786], [5.838, 8.989, 8.74], [5.655, 7.423, 9.129], [8.405, 1.992, 18.473], [3.166, 0.786, 20.589], [1.706, 4.268, 24.471], [5.818, 9.52, 19.125], [8.408, 0.788, 20.719], [4.145, 0.758, 24.521], [9.824, 0.684, 19.179], [8.383, 4.158, 20.238], [1.741, 2.521, 22.514], [8.559, 6.153, 18.663], [1.705, 0.767, 24.467], [6.958, 7.762, 24.472], [0.594, 0.866, 20.804], [5.583, 4.262, 22.998], [0.334, 4.264, 22.995], [8.251, 6.011, 24.095], [0.629, 4.283, 20.848], [7.184, 2.438, 20.325], [3.402, 9.42, 15.548], [2.004, 6.02, 20.385], [6.021, 5.976, 18.824], [4.148, 4.26, 24.522], [5.582, 0.76, 22.999], [9.395, 0.763, 24.523], [10.145, 8.222, 17.083], [1.743, 9.512, 22.513], [5.455, 0.076, 16.796], [9.398, 4.262, 24.521], [3.283, 9.492, 18.661], [0.625, 7.74, 20.834], [9.714, 2.515, 22.705], [4.93, 4.401, 17.042], [0.663, 9.496, 19.0], [8.249, 9.51, 24.097], [9.719, 9.516, 22.708], [4.466, 2.51, 22.708], [7.29, 9.522, 20.45], [3.161, 4.109, 20.39], [6.993, 6.013, 22.512], [9.717, 6.013, 22.702], [3.43, 6.047, 18.872], [4.692, 4.39, 19.009], [5.878, 7.648, 20.835], [9.857, 4.511, 18.874], [8.248, 2.512, 24.098], [4.467, 9.509, 22.705], [6.994, 9.507, 22.514], [6.957, 4.264, 24.468], [1.707, 7.761, 24.465], [4.582, 0.646, 19.104], [1.744, 6.009, 22.509], [9.846, 7.82, 19.036], [0.632, 6.079, 18.879], [4.468, 6.01, 22.705], [0.332, 0.766, 22.998], [8.591, 9.638, 18.773], [3.154, 7.795, 20.625], [5.904, 4.264, 20.798], [2.057, 9.478, 20.426], [1.961, 2.534, 20.459], [9.399, 7.76, 24.518], [0.702, 0.907, 17.326], [0.334, 7.762, 22.993], [5.586, 7.76, 22.998], [2.998, 6.01, 24.094], [2.997, 2.512, 24.096], [4.147, 7.76, 24.522], [7.294, 6.03, 20.395], [2.999, 9.509, 24.096], [6.991, 2.511, 22.515], [6.954, 0.761, 24.468], [4.626, 7.749, 19.103], [0.678, 2.843, 18.779], [1.053, 7.464, 15.038], [9.405, 4.322, 16.917], [3.699, 4.35, 15.291], [5.68, 8.69, 14.733], [7.127, 2.803, 13.044], [7.233, 2.953, 15.684], [9.446, 8.202, 15.071], [5.704, 2.418, 18.863], [7.192, 5.193, 16.752], [1.502, 9.394, 16.684], [7.924, 6.774, 15.538], [3.862, 8.812, 13.409], [6.621, 6.917, 13.781], [1.765, 3.175, 16.228], [4.98, 7.898, 17.128], [8.407, 7.793, 20.579], [7.381, 1.068, 16.685], [3.584, 6.54, 14.448], [10.38, 3.898, 15.006]]}, "structure_after_r2SCAN": {"cell_angstrom": [10.5, 10.5, 30.0], "elements": "O O O Si O Si Si Si O O O O O O Si O Si Si O O O O O O Si O Si O O Si Si Si O Si O O O Si Si O O O O O O O O Si O O O Si O Si O O O O O O Si O Si O Si O Si O Si O Si O O O O O O O Hf O O O O O O Hf Hf Hf O Hf O Hf O O Hf O O O O O O O O O O Hf O O Hf O O O O Hf O Hf Hf O O O O Hf O Hf O O Hf O O O Hf Hf O O Hf Hf Hf Hf O Hf Hf O O Hf O O O Eu O O O Eu O Eu Eu O Eu Eu O O O Eu O Eu", "tags": "10100011111111100111100011000101010111110011101110101110000000100111000011211211212212221111122212121121122211221111222221211221111121222221222111111111111111111111", "positions_angstrom": [[7.356, 10.276, 11.966], [4.009, 0.845, 6.073], [8.933, -0.063, 15.004], [4.506, 9.771, 6.188], [3.148, 3.468, 6.54], [2.521, 4.906, 7.137], [3.568, 4.881, 10.078], [8.362, 3.071, 9.338], [9.876, 1.911, 13.352], [1.821, 5.039, 14.207], [9.852, 9.847, 12.598], [2.072, 7.323, 12.588], [2.181, 5.452, 10.75], [6.206, 0.773, 20.697], [6.55, 3.169, 14.311], [4.399, 2.02, 8.433], [7.486, 9.611, 6.379], [5.335, 2.622, 9.612], [3.262, 1.893, 18.215], [6.019, 1.641, 10.66], [8.261, 7.871, 12.81], [7.993, 0.663, 6.238], [10.472, 0.589, 6.622], [8.596, 8.468, 5.965], [5.906, 0.214, 11.377], [5.36, 7.881, 12.0], [9.773, 7.464, 6.521], [3.448, 8.718, 5.477], [9.188, 4.302, 8.65], [1.888, 2.175, 17.379], [3.411, 1.947, 7.136], [8.53, 9.166, 11.89], [0.634, 7.739, 5.631], [10.074, 0.346, 13.88], [2.069, 1.305, 7.794], [4.67, 10.706, 12.361], [3.327, 7.844, 10.382], [5.126, 9.278, 16.073], [2.287, 6.574, 14.07], [8.855, 2.912, 10.885], [2.666, 6.396, 6.429], [0.243, 10.16, 9.018], [8.901, 8.814, 10.339], [4.126, 3.412, 10.398], [5.089, 2.545, 14.442], [9.349, 5.873, 6.448], [5.646, 9.74, 10.11], [2.029, 7.067, 10.979], [0.747, 7.789, 10.381], [8.902, 1.745, 8.516], [6.74, 3.362, 9.112], [9.834, 4.478, 7.162], [4.783, 5.712, 10.752], [8.854, 3.027, 12.506], [0.981, 10.43, 14.523], [1.863, 9.152, 7.317], [10.144, 7.732, 8.098], [6.03, 9.548, 5.606], [9.42, 3.087, 6.356], [0.948, 4.583, 7.311], [9.185, 1.55, 6.916], [3.348, 5.159, 8.494], [4.881, 7.313, 10.58], [7.209, 9.273, 7.942], [2.166, 7.961, 6.202], [6.282, 4.792, 14.438], [10.242, 8.649, 9.442], [9.417, 4.365, 13.171], [1.078, 0.036, 7.678], [4.611, 9.432, 7.786], [5.838, 8.989, 8.74], [5.655, 7.423, 9.129], [8.747, 2.032, 18.41], [3.511, 0.754, 20.471], [2.088, 4.247, 24.305], [6.123, 9.477, 19.013], [8.752, 0.762, 20.607], [4.527, 0.738, 24.355], [10.122, 0.661, 19.082], [8.708, 4.148, 20.128], [2.124, 2.5, 22.349], [8.889, 6.103, 18.556], [2.087, 0.747, 24.302], [7.34, 7.741, 24.306], [0.949, 0.843, 20.641], [5.965, 4.241, 22.832], [0.717, 4.244, 22.83], [8.633, 5.99, 23.93], [0.97, 4.282, 20.694], [7.526, 2.423, 20.197], [3.611, 9.628, 15.569], [2.324, 6.006, 20.231], [6.341, 5.973, 18.691], [4.53, 4.24, 24.356], [5.965, 0.739, 22.833], [9.778, 0.743, 24.358], [10.268, 8.151, 16.917], [2.126, 9.492, 22.348], [5.678, 0.149, 16.828], [9.781, 4.242, 24.355], [3.594, 9.457, 18.568], [0.974, 7.714, 20.68], [10.096, 2.495, 22.54], [5.216, 4.341, 16.965], [0.936, 9.461, 18.853], [8.631, 9.49, 23.931], [10.101, 9.495, 22.542], [4.848, 2.49, 22.542], [7.611, 9.511, 20.3], [3.494, 4.054, 20.226], [7.375, 5.992, 22.346], [10.099, 5.992, 22.536], [3.76, 6.021, 18.76], [5.032, 4.386, 18.919], [6.224, 7.622, 20.694], [10.196, 4.485, 18.789], [8.63, 2.492, 23.933], [4.85, 9.489, 22.54], [7.376, 9.486, 22.349], [7.34, 4.244, 24.302], [2.089, 7.74, 24.299], [4.908, 0.617, 18.964], [2.126, 5.988, 22.343], [10.139, 7.776, 18.868], [0.952, 6.075, 18.728], [4.85, 5.99, 22.54], [0.714, 0.745, 22.832], [8.863, 9.677, 18.607], [3.486, 7.773, 20.489], [6.252, 4.26, 20.665], [2.381, 9.446, 20.266], [2.329, 2.474, 20.306], [9.781, 7.74, 24.352], [0.847, 0.943, 17.187], [0.717, 7.741, 22.827], [5.968, 7.739, 22.833], [3.381, 5.989, 23.928], [3.38, 2.491, 23.931], [4.53, 7.739, 24.356], [7.626, 6.022, 20.252], [3.381, 9.488, 23.93], [7.373, 2.49, 22.35], [7.337, 0.74, 24.302], [4.937, 7.732, 18.973], [1.056, 2.879, 18.644], [1.437, 7.58, 14.99], [9.753, 4.291, 16.826], [3.973, 4.25, 15.189], [5.808, 8.939, 14.627], [7.33, 2.72, 12.96], [7.589, 2.882, 15.571], [9.615, 8.054, 14.816], [6.013, 2.407, 18.769], [7.506, 5.122, 16.666], [1.662, 9.386, 16.554], [8.011, 6.761, 15.398], [3.79, 9.122, 13.381], [6.423, 6.942, 13.778], [2.102, 3.069, 16.076], [5.215, 7.948, 16.984], [8.738, 7.795, 20.4], [7.736, 0.964, 16.628], [3.899, 6.585, 14.302], [10.657, 3.743, 14.897]]}, "run_times": ["melt and quench of 2 cells with the learned potential PET-MAD, 64 runs (164 atoms): 2,331 to 5,099 s each on 4 vCPUs (AMD EPYC, Intel Xeon).", "r²SCAN relaxation in VASP, 128 runs (164 atoms): 930 to 4,250 s each on 16 vCPUs (AMD EPYC, Intel Xeon).", "HSE06 single point in VASP, 4 runs (164 atoms): 1,273 to 1,551 s each on 16 vCPUs (AMD EPYC)."]}